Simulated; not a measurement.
{"formula": "AgSnBr3", "space_group": "P2_1/m", "property": "orbital make-up of the electronic states", "method": {"name": "r²SCAN+rVV10, with Löwdin's projections of the states", "program": "our DFT code", "known_error": "In our tests on 61 crystals, our DFT code and VASP agreed within 0.05 eV on a centre and 1 point on a share nine times in ten, but another choice of orbitals often changes a share by 10 to 60% of itself, and typically moves a centre by 0.1 eV, or by 0.3 for an early metal's d and 0.7 for a metal's p."}, "notes": ["Our DFT code projects the states on free atoms' orbitals, made orthogonal by Löwdin's method, and our own script averages over energy, so counts and shares are approximate.", "A shell's centre is the mean energy of the middle 80% of its filled states, over all its element's atoms, and its marks are the means around their 10% and 90% points. Its count includes its share of the bonds, so a formally empty shell has one too.", "Energies are from the valence-band top, and states are counted down to −12 eV, or −17 for Sn 5s, Sn 5p and Br 4p. A shell may have gaps between its marks, so its centre is a mean and needn't be a level. Weight in a distant band can pull a mark far out, and the centre too.", "The shares of the highest filled and the lowest empty state are means over any states that are degenerate with them. Those within 0.3 eV can differ, since a flatter band nearby can outweigh that state.", "The rest of the states lies in shells that aren't named, such as most elements' outer s, or in no orbital, as between the atoms. Most metals' empty p shells aren't projected on, so their neighbours' counts and shares take in part of that weight.", "These states are calculated without spin–orbit coupling, which would split Br 4p and Sn 5p.", "The remaining notes are on the crystal's structure and ground state.", "r²SCAN+rVV10 puts Cu's and Ag's filled d levels too high, so such a compound's gap is typically 1 to 2 eV too narrow, and can close."], "caution": "The crystal's structure or ground state is in some doubt; see the notes after the results.", "structure": {"cell": {"a": 5.974, "b": 4.185, "c": 11.823, "beta": 101.66}, "sites": [["Ag", "2e", 0.2209, 0.25, 0.4339], ["Sn", "2e", 0.321, 0.25, 0.8101], ["Br", "2e", -0.1433, 0.25, 0.7283], ["Br", "2e", 0.7027, 0.25, 0.4003], ["Br", "2e", 0.7723, 0.25, 1.0443]], "relaxed_in": "r²SCAN+rVV10", "starting_structure": "a calculated one from the Alexandria database"}, "values": {"filled_shells": {"Ag 4d": {"electrons_per_atom": 9.9, "centre_eV": -2.25, "lower_mark_eV": -3.6, "upper_mark_eV": -0.8}, "Sn 5s": {"electrons_per_atom": 1.9, "centre_eV": -5.12, "lower_mark_eV": -7.5, "upper_mark_eV": -0.5}, "Sn 5p": {"electrons_per_atom": 1.5, "centre_eV": null, "lower_mark_eV": null, "upper_mark_eV": -1.2}, "Br 4p": {"electrons_per_atom": 5.4, "centre_eV": -2.51, "lower_mark_eV": -4.3, "upper_mark_eV": -0.6}}, "shares_within_0.3_eV_of_the_valence_band_top_percent": {"Br 4p": 61, "Ag 4d": 26, "Sn 5s": 11, "Sn 5p": 2, "the rest": 1}, "shares_within_0.3_eV_of_the_conduction_band_bottom_percent": {"Sn 5p": 60, "Br 4p": 11, "Sn 5s": 1, "the rest": 28}, "shares_of_the_highest_filled_state_percent": {"Br 4p": 61, "Sn 5s": 20, "Ag 4d": 17, "Sn 5p": 2, "the rest": 1}, "shares_of_the_lowest_empty_state_percent": {"Sn 5p": 60, "Br 4p": 7, "Sn 5s": 1, "the rest": 32}}, "ground_state": {"method": "r²SCAN+rVV10", "program": "our DFT code", "energy_above_hull_meV_per_atom": 20, "magnetic_order": "none"}, "notes_on_the_results": {"notes": ["Part of Sn 5p lies far down, among the s bands, which pull its lower mark down to −14.2 eV, and can pull its centre too, which comes out at −4.16 eV, so neither is given as a value.", "The remaining notes are on the crystal's structure and ground state.", "The crystal's relaxation moved far from the starting structure."]}, "run_times": {"this_property": ["Our DFT code, r²SCAN+rVV10 single point with density of states (10 atoms, 90 k-points, 650-point k-mesh for the density of states): 13 s on 16 vCPUs (AMD EPYC)."]}}